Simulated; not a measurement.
{"material": "amorphous Ge₈Se₆₀Te₃₂", "family": "infrared chalcogenide glasses", "design": {"base": "Se", "second": "Ge", "second_percent": 8, "third": "Te", "third_percent": 32, "fourth": null, "fourth_percent": 0}, "nominal_atomic_percent": {"Ge": 8.0, "Se": 60.0, "Te": 32.0}, "method": "One cell of this glass, which learned potentials quenched from the melt and DFT then relaxed. One cell's values scatter about the glass's. The melts were cooled under a load, which was chosen to bring six trial glasses near their measured densities. So fast a quench leaves more disorder than a real glass has, and the composition may really crystallise or unmix. VASP then calculated the cells in r²SCAN+rVV10 at one k-point, without spin. A cell counts as relaxed if no force is over 0.15 eV/Å. A learned potential proposes how the ions follow a strain or a field, and directions in which it slides are pinned. That can leave one cell's modulus a fifth too high. The moduli are Voigt's averages, an upper bound. Neighbours are counted within 0.4 Å of the sum of their covalent radii but not across four-membered rings, and their means are over the atoms. The mean bond length averages each kind of bond's median. The formation energy is from the elements' crystals and molecules, whose runs had their own cutoff and k-meshes, with no correction. The electrons' responses are plain r²SCAN's. The spectrum is of independent electrons on a finer mesh, with the empty bands raised by HSE06's shift. Tauc's line is fitted where α is 100,000 to 400,000 per cm. The index is at 1550 nm, from that spectrum alone. The index leaves out the defects' absorption, below the Tauc gap or under 0.25 eV in r²SCAN. A nearly gapless cell's index can be a fifth from the others'.", "check_against_measurements": {"summary": "Against measurements on chalcogenide films and glasses, this method's mean error, and its root-mean-square error in a change, were: density 3% low and 4% (32 cases, and 1 with no value); Young's modulus 14% low and 20% (32 cases); index 7% high and 11% (18 cases); dielectric constant κ 4% high and 24% (8 cases, and 2 with no value); Tauc gap 22% low and 29% (27 cases). Over amorphous materials of all sorts, they were 1% high and 2% for 50 bond lengths, and 1% high and 13% for 53 coordination numbers. Between like materials the Tauc gap did no better than predicting no change. There were too few cases to judge dielectric constant κ. No formation energy or thermal conductivity was compared.", "properties": {"density": {"bar": "met", "least_change_taken_as_resolved": "10%"}, "Young's modulus": {"bar": "missed, with an error in a change of 20%, against a bar of 13% and 44% for predicting no change", "least_change_taken_as_resolved": "22%"}, "refractive index": {"bar": "missed, with an error in a change of 11%, against a bar of 3.5% and 22% for predicting no change", "least_change_taken_as_resolved": "13%"}, "mean bond length": {"bar": "missed, with an error in a change of 2.7% among films, against a bar of 2% and 22% for predicting no change", "least_change_taken_as_resolved": "4%"}, "mean coordination number": {"bar": "missed, with an error in a change of 13% (15% among films), against a bar of 10% and 69% for predicting no change", "least_change_taken_as_resolved": "17%"}}, "failed": {"Tauc gap, between like materials": "an error in a change of 29%, against a bar of 9% and 24% for predicting no change"}}, "atoms_in_the_cell": {"Ge": 8, "Se": 60, "Te": 32}, "density_g_per_cm3": 4.776, "youngs_modulus_gpa": 15.286, "mean_coordination": 2.38, "mean_bond_length_angstrom": 2.535, "formation_energy_ev_per_atom": 0.028, "bulk_modulus_gpa": 13.317, "shear_modulus_gpa": 5.84, "failures": [], "structure_from_the_learned_potential": {"cubic_cell_side_angstrom": 14.74, "positions_angstrom": {"Ge": [[0.041, 14.468, 11.89], [13.331, 1.797, 0.976], [8.514, 0.505, 6.911], [9.936, 14.645, 4.21], [9.399, 6.217, 3.185], [6.768, 6.136, 0.698], [14.354, 3.42, 12.514], [1.425, 9.823, 2.627]], "Se": [[11.476, 11.098, 3.214], [1.607, 4.493, 4.921], [9.432, 1.984, 5.297], [7.382, 0.063, 13.506], [6.4, 2.253, 12.897], [13.382, 3.663, 7.265], [10.695, 7.019, 9.482], [13.756, 14.184, 0.946], [5.747, 7.78, 2.054], [6.148, 0.922, 4.174], [4.839, 4.944, 14.66], [14.738, 7.665, 10.15], [10.596, 4.953, 13.624], [0.755, 0.483, 5.321], [1.065, 6.517, 8.314], [8.054, 9.993, 10.211], [13.266, 8.546, 12.701], [8.816, 13.194, 5.734], [12.336, 14.489, 4.355], [5.607, 10.303, 4.435], [10.906, 5.214, 4.73], [9.789, 7.197, 13.593], [8.877, 10.729, 0.784], [10.639, 7.716, 1.888], [7.497, 6.893, 13.29], [6.446, 4.53, 9.03], [1.577, 9.351, 10.48], [13.276, 5.035, 11.076], [1.824, 8.314, 4.39], [6.974, 13.841, 10.484], [4.109, 1.431, 0.81], [6.989, 4.325, 5.27], [5.196, 5.812, 5.66], [14.319, 9.164, 1.321], [0.815, 14.315, 14.193], [4.035, 1.837, 9.954], [2.163, 5.754, 11.675], [12.5, 13.966, 11.431], [11.559, 2.412, 2.455], [12.17, 12.526, 13.313], [3.21, 10.349, 1.128], [4.334, 11.087, 10.158], [6.235, 1.072, 7.293], [7.773, 7.334, 4.552], [1.281, 11.992, 3.636], [1.562, 13.223, 10.57], [0.719, 1.873, 11.052], [8.241, 4.645, 1.812], [4.502, 5.41, 11.42], [11.696, 3.654, 10.108], [12.691, 12.461, 5.473], [9.636, 0.509, 9.027], [0.391, 3.1, 1.679], [1.14, 11.326, 5.903], [3.292, 11.345, 6.902], [11.254, 10.677, 0.885], [9.443, 14.406, 1.915], [8.139, 11.147, 8.149], [12.524, 2.315, 13.553], [9.623, 9.776, 6.918]], "Te": [[6.549, 1.824, 9.849], [1.327, 4.758, 13.966], [3.485, 4.312, 6.765], [3.89, 1.831, 12.686], [3.796, 7.945, 0.32], [4.736, 9.282, 6.673], [12.958, 4.447, 3.225], [4.827, 7.844, 10.551], [4.089, 11.977, 12.516], [5.34, 12.742, 1.593], [9.53, 3.959, 11.611], [8.092, 9.881, 4.254], [0.562, 9.644, 13.672], [2.253, 6.07, 3.086], [5.291, 13.073, 8.773], [11.293, 10.316, 12.448], [0.164, 11.342, 9.352], [4.314, 3.643, 2.088], [6.916, 0.455, 1.449], [4.312, 13.959, 4.029], [12.082, 0.807, 8.229], [0.704, 2.117, 7.309], [6.117, 10.497, 13.601], [8.388, 4.6, 7.433], [11.73, 8.633, 4.093], [8.428, 12.112, 13.375], [13.768, 6.223, 6.858], [12.46, 12.834, 8.073], [7.557, 7.533, 9.72], [2.196, 1.025, 3.244], [11.263, 9.352, 8.946], [13.409, 9.483, 7.14]]}}, "structure_relaxed_by_dft": {"cubic_cell_side_angstrom": 14.841, "positions_angstrom": {"Ge": [[0.269, 14.64, 12.132], [13.351, 1.711, 1.098], [8.353, 0.585, 6.902], [9.732, 14.535, 4.251], [9.526, 6.438, 3.228], [6.933, 6.278, 0.605], [14.494, 3.495, 12.881], [1.348, 9.929, 2.553]], "Se": [[11.277, 11.153, 2.938], [1.687, 4.692, 5.099], [9.198, 1.885, 5.091], [7.343, 0.205, 13.784], [6.432, 2.227, 13.117], [14.033, 3.611, 7.666], [12.14, 6.264, 8.242], [13.803, 14.191, 1.021], [6.03, 7.935, 1.996], [5.985, 0.879, 4.458], [4.938, 5.003, 0.036], [0.279, 7.783, 10.001], [10.263, 4.656, 13.476], [0.454, 0.619, 5.424], [1.495, 6.698, 8.223], [8.18, 9.485, 10.806], [13.347, 8.803, 12.559], [8.766, 13.246, 6.022], [12.142, 14.448, 4.249], [5.313, 9.949, 4.387], [10.735, 5.151, 4.842], [9.773, 6.95, 13.296], [9.207, 10.031, 0.041], [11.097, 7.576, 1.874], [7.43, 6.916, 13.177], [6.072, 4.598, 8.773], [1.588, 9.704, 10.223], [13.475, 5.032, 11.331], [1.858, 8.468, 4.34], [7.109, 14.189, 10.54], [4.14, 1.545, 1.043], [6.984, 4.477, 5.121], [5.356, 6.139, 5.469], [14.352, 9.349, 1.18], [0.846, 14.438, 14.483], [3.952, 1.809, 10.22], [2.083, 6.542, 12.869], [12.872, 14.296, 11.411], [11.453, 2.225, 2.467], [12.176, 12.719, 13.065], [3.119, 10.287, 0.988], [4.762, 11.259, 10.622], [6.058, 1.122, 7.224], [8.357, 7.763, 4.854], [1.203, 12.087, 3.615], [1.744, 13.359, 10.803], [0.892, 2.013, 11.412], [8.492, 4.889, 1.709], [3.843, 5.529, 11.556], [12.238, 3.332, 10.32], [12.515, 12.435, 5.405], [9.658, 0.835, 8.911], [0.243, 3.014, 1.937], [1.157, 11.724, 5.976], [3.359, 11.584, 7.039], [11.349, 10.763, 0.626], [9.135, 13.902, 2.07], [8.792, 10.907, 9.008], [12.678, 2.255, 13.748], [9.759, 9.455, 7.466]], "Te": [[6.446, 1.829, 9.9], [1.187, 4.752, 14.595], [3.92, 4.649, 6.95], [3.865, 1.912, 12.945], [3.855, 7.76, 0.448], [4.562, 9.404, 6.78], [12.732, 4.255, 3.487], [4.316, 7.707, 10.251], [3.796, 12.462, 12.652], [5.032, 12.823, 1.834], [9.785, 3.615, 11.254], [7.836, 10.188, 4.295], [0.524, 9.866, 13.614], [2.322, 6.241, 3.068], [5.33, 13.152, 9.011], [11.606, 10.667, 11.752], [0.072, 11.611, 9.161], [4.456, 3.779, 2.256], [6.741, 0.3, 1.694], [4.044, 14.108, 4.487], [11.923, 0.919, 7.72], [1.126, 2.041, 7.416], [5.903, 11.278, 14.26], [8.218, 4.639, 7.342], [12.202, 8.841, 3.768], [8.432, 12.153, 13.607], [14.48, 5.976, 6.538], [12.347, 13.085, 7.959], [7.017, 7.487, 9.667], [2.086, 1.055, 3.485], [11.946, 8.701, 8.741], [13.958, 9.846, 7.065]]}}, "run_times": ["melt and quench on a learned NEP in LAMMPS, and an anneal on PET-MAD-S 1.6, 6 runs (100 atoms): 864 to 1,839 s each on 4 vCPUs (AMD EPYC).", "r²SCAN+rVV10 relaxation in VASP, 6 runs (100 atoms): 1,101 to 2,640 s each on 16 vCPUs (AMD EPYC, Intel Xeon).", "r²SCAN response to a field in VASP, with no result, 2 runs: 106 to 123 s each on 16 vCPUs (AMD EPYC).", "r²SCAN+rVV10 elastic constants in VASP, 5 runs (100 atoms): 1,041 to 2,645 s each on 16 vCPUs (AMD EPYC, Intel Xeon).", "HSE06 levels in VASP, 4 runs (100 atoms): 197 to 292 s each on 16 vCPUs (AMD EPYC, Intel Xeon).", "r²SCAN optical spectrum in VASP, 4 runs (100 atoms): 470 to 910 s each on 16 vCPUs (AMD EPYC, Intel Xeon).", "r²SCAN response to a field in VASP, 2 runs (100 atoms): 5,120 to 6,428 s each on 16 vCPUs (AMD EPYC, Intel Xeon).", "r²SCAN+rVV10 force constants in VASP (100 atoms): 753 s on 16 vCPUs (AMD EPYC)."]}